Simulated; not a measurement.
{"formula": "Fe0.733Co0.267Ti2S4", "space_group": "C2/m", "property": "random alloy", "of": {"alloy": "Fe1-xCoxTi2S4", "x": 0.267}, "method": {"name": "r²SCAN on a special quasirandom cell of 105 atoms, at 0 K and without the entropy of mixing", "program": "The DFT code, and icet 4.0 for the arrangement", "known_error": "We have no test on such alloys, and in our tests on eight alloys of two metals, the mixing energy missed the measured or fitted one by 17 meV per atom on average, and by 48 in Cu–Au."}, "notes": ["In our tests on small cells of metals, the k-points left errors of up to 4 meV per atom in the mixing energy. That couldn't be checked here, and the error may be larger.", "In our tests two codes' mixing energies differed by up to 1.3 meV per atom, which here would be 0.05 eV in the interaction parameter.", "In our tests on metals, r²SCAN made strong magnets' moments 14% too large on average, and gave moments to many that have no magnetic order, which can also shift a mixing energy.", "Without a U, r²SCAN's gap in a compound with moments on an open d shell can be several times too narrow, or missing.", "The cell holds only 4 Co atoms, so it is a rough stand-in for a random alloy.", "The distances are means over each shared site's 6 nearest atoms."], "caution": "Some of these results are doubtful; see the notes after them.", "structure": {"cell": {"a": 12.922, "b": 3.433, "c": 5.966, "beta": 117.41}, "sites": [[{"Fe": 0.733, "Co": 0.267}, "2a", 0, 0, 0], ["Ti", "4i", 0.2551, 0, 0.2407], ["S", "4i", 0.1208, 0, 0.7925], ["S", "4i", 0.3719, 0, 0.7076]], "relaxed_in": "r²SCAN", "starting_structure": "one between the relaxed FeTi2S4 and CoTi2S4, both begun in the structure of FeTi2S4, which is a calculated one from the Materials Project"}, "values": {"mixing_energy_meV_per_atom": 0.9, "interaction_parameter_eV_per_shared_site": 0.031, "formation_energy_eV_per_atom": -1.331, "net_spin_moment_μB_per_atom": 0.27, "mean_sizes_of_spin_moments_in_atomic_spheres_μB": {"Fe": 3.04, "Co": 1.88, "Ti": 0.4}, "density_g_per_cm3": 3.97, "volume_Å3_per_atom": 16.78, "volume_above_vegards_law_percent": 0.1, "mean_nearest_neighbour_distances_Å": {"Fe–S": 2.45, "Co–S": 2.43}}, "ground_state": {"method": "r²SCAN", "program": "dft", "energy_above_hull_meV_per_atom": 11}, "notes_on_the_results": {"notes": ["Those differ slightly, which adds to the error of any difference between the runs, and can by itself fail a check.", "One of its two starts of the spins gave no result, and may have been far lower, so its energies are only upper limits.", "Among measured and predicted phases the hull is of FeTi3S6 (R-3), CoTi3S6 (R-3) and FeCo (Pm-3m), and lies 10 meV per atom below the end members in this structure, from which the mixing energy is taken.", "The cell's spins were started in the ferrimagnetic order that was found for FeTi2S4. Another cell, which was started in CoTi2S4's order, gave no result. No other start was tried, so a lower state may exist, and a real alloy's spins may be disordered. The mixing energy is taken from each end member's own lowest state, which for CoTi2S4 is antiferromagnetic.", "Of its spins, 30 of the 30 on Ti ended against the net moment, and none had turned over.", "The structure is the supercell's average, in FeTi2S4's symmetry, and the atoms lie up to 0.04 Å from its sites. A learned potential took the relaxation's first steps, and DFT finished it.", "The formation energy is relative to ferromagnetic bcc Fe, ferromagnetic fcc Co (lower in r²SCAN than its usual form), ω-Ti (lower in r²SCAN than its usual form) and orthorhombic S₈."]}, "run_times": {"this_property": ["r²SCAN single point, 2 runs (7 atoms, spin-polarised): 9 s (80 k-points) and 65 s (384 k-points, light settings) on 4 vCPUs.", "r²SCAN single point, 3 runs (7 atoms, spin-polarised, light settings): from 69 s (432 k-points) to 93 s (384 k-points) on 16 vCPUs, summing to 3.9 min.", "r²SCAN relaxation (7 atoms, 384 k-points, spin-polarised, 6 steps): 45 s on 4 vCPUs (Intel Xeon 6975P-C).", "r²SCAN relaxation (14 atoms, 225 k-points, spin-polarised, 5 steps): 31 s on 16 vCPUs (Intel Xeon).", "r²SCAN single point, 16 runs: from 11 s (7 atoms, 432 k-points, spin-polarised, light settings) to 3.2 min (28 atoms, 108 k-points, spin-polarised, light settings) on 4 vCPUs, summing to 11 min.", "r²SCAN single point (28 atoms, 144 k-points, spin-polarised, light settings): 48 s on 16 vCPUs (Intel Xeon).", "r²SCAN single point with band energies (7 atoms, 960 k-points, bands at 483 k-points, spin-polarised): 53 s on 4 vCPUs (AMD EPYC 9R45).", "The learned potential PET-OMat, first guess at the structure, which DFT may not use (7 atoms): 8 s on 4 vCPUs (Intel Xeon).", "r²SCAN single point, 2 runs (7 atoms): 7 s (80 k-points, spin-polarised) and 11 s (384 k-points, light settings) on 4 vCPUs (AMD EPYC).", "r²SCAN single point, 22 runs (spin-polarised): from 7 s (7 atoms, 432 k-points, light settings) to 18 min (105 atoms, 60 k-points) on 16 vCPUs, summing to 24 min.", "r²SCAN relaxation, 4 runs (spin-polarised): from 17 s (7 atoms, 384 k-points, 7 steps) to 18 min (105 atoms, 36 k-points, 6 steps) on 16 vCPUs (AMD EPYC), summing to 19 min.", "r²SCAN single point with band energies (14 atoms, 512 k-points, bands at 484 k-points, spin-polarised): 55 s on 16 vCPUs (AMD EPYC).", "The learned potential PET-OMat, relaxations of the shaken end members, with the choice of their supercell, 2 runs: 46 s (105 atoms) and 64 s (112 atoms) on 4 vCPUs (Intel Xeon).", "icet and the learned potential PET-OMat, search for a special quasirandom structure, and its relaxation to start DFT from, 2 runs: 43 s (105 atoms) and 47 s (112 atoms) on 4 vCPUs (Intel Xeon).", "r²SCAN relaxation, with its SCF unconverged, 2 runs (112 atoms, 3×3×3 k-mesh, spin-polarised): 4.5 to 7.6 h each on 16 vCPUs (AMD EPYC).", "r²SCAN relaxation, out of memory (112 atoms, 3×3×3 k-mesh, spin-polarised): 12 s on 32 vCPUs (Intel Xeon).", "Together these used 208 vCPU-hours.", "Its runs, timed or not, include those on its pure end members."]}}